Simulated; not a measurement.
{"formula": "K2TlGaI4", "space_group": "P2/m", "property": "effective masses", "method": {"name": "r²SCAN+rVV10 without spin–orbit coupling or phonons, as the bare bands' conductivity masses, averaged over each edge's carriers at 300 K", "program": "The DFT code and BoltzTraP2 26.3.1", "known_error": "Without spin–orbit coupling, masses in compounds of Tl, Pb, Bi, Po or At can be far off, and in our tests on two lead chalcogenides were about four times the measured ones or more."}, "notes": ["A carrier's mass is the harmonic mean over directions.", "The distance to the next band is the least at one k-point, among the states within 0.1 eV of the edge.", "Spin–orbit coupling on its heavy atoms can change the masses markedly.", "Coordinates of k are in the reciprocal axes of the conventional cell.", "The remaining notes are on the crystal's structure and ground state.", "Without spin–orbit coupling, the gap in r²SCAN+rVV10 of a halide of Tl or Pb is typically about 10% too narrow.", "With spin–orbit coupling a gap in r²SCAN+rVV10 is usually too narrow, so it needn't be nearer the real one than the gap without."], "values": {"electron_mass_mₑ": 0.47, "electron_masses_by_direction_mₑ": {"along b": 0.34, "along c": 0.36, "normal to the bc plane": 1.6}, "electron_density_of_states_mass_mₑ": 0.54, "effective_density_of_conduction_states_at_300_K_per_cm3": 1e+19, "conduction_bottom_at": "zone-boundary point k = (0.5, 0, 0)", "distance_to_the_next_conduction_band_eV": 0.55, "hole_mass_mₑ": 2.9, "hole_masses_by_direction_mₑ": {"at 7° from a": 2.0, "along b": 3.3, "at 7° from the normal to the ab plane": 4.7}, "hole_density_of_states_mass_mₑ": 4.5, "effective_density_of_valence_states_at_300_K_per_cm3": 2.4e+20, "valence_top_at": "zone-boundary point k = (0.5, 0, 0)", "distance_to_the_next_valence_band_eV": 0.03}, "structure": {"cell": {"a": 8.463, "b": 4.861, "c": 8.442, "beta": 109.31}, "sites": [["K", "1a", 0, 0, 0], ["K", "1f", 0, 0.5, 0.5], ["Tl", "1e", 0.5, 0.5, 0], ["Ga", "1g", 0.5, 0, 0.5], ["I", "2m", 0.2546, 0, 0.7422], ["I", "2n", 0.261, 0.5, 0.2625]], "relaxed_in": "r²SCAN+rVV10", "starting_structure": "a calculated one from the Alexandria database"}, "ground_state": {"method": "r²SCAN+rVV10", "program": "dft", "energy_above_hull_meV_per_atom": 68, "magnetic_order": "none"}, "run_times": {"this_property": ["r²SCAN+rVV10 single point with band energies (8 atoms, 32 k-points, bands at 46 k-points): 26 s on 4 vCPUs (Intel Xeon).", "r²SCAN+rVV10 single point with band energies, 5 runs (8 atoms, 32 k-points): from 12 s (bands at 213 k-points) to 20 s (bands at 320 k-points) on 16 vCPUs (Intel Xeon), summing to 78 s.", "BoltzTraP2, band interpolation and Boltzmann transport (8 atoms, 4 bands, 757 irreducible k-points): 18 s on 4 vCPUs (Intel Xeon).", "Together these used 24 vCPU-minutes."]}}